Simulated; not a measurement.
{"formula": "C14H12MnNO3", "space_group": "P-1", "property": "spin–orbit splittings at the band edges", "method": {"name": "r²SCAN with spin–orbit coupling", "program": "dft", "known_error": "In our tests on 11 semiconductors with no atom heavier than tellurium, r²SCAN's split-off energies were typically 5% under the measured ones (in Carrier and Wei, arXiv:cond-mat/0403409), while its gaps are usually too narrow, and its spin splittings have had only one test against measurement (Sakano et al., arXiv:1205.3005)."}, "notes": ["The bands, and so the gap, were made self-consistent with spin–orbit coupling, with no atom moved.", "The crystal has an inversion, which with time reversal keeps every level twofold, so no band's spins are split.", "Coordinates of k are in the reciprocal axes of the conventional cell.", "The remaining notes are on the crystal's structure and ground state.", "In a crystal of molecules, the gap in r²SCAN+rVV10 was typically 35 to 45% narrower than by G₀W₀ in our tests."], "values": {"r²SCAN_gap_without_the_coupling_eV": 2.96, "r²SCAN_gap_with_the_coupling_eV": 2.95, "valence_top_at": "near k = (0.08, −0.21, 0.38)", "conduction_bottom_at": "near k = (0.46, 0, 0.58)", "valence_spin_splitting_meV": 0, "valence_spin_splitting_coefficient_α_eV_Å": 0, "conduction_spin_splitting_meV": 0, "conduction_spin_splitting_coefficient_α_eV_Å": 0}, "structure": {"cell": {"a": 6.826, "b": 7.001, "c": 13.076, "alpha": 80.15, "beta": 81.41, "gamma": 89.2}, "sites": [["N", "2i", 0.2221, 0.2237, 0.1569], ["H", "2i", 0.0156, 0.059, 0.3618], ["H", "2i", 0.0653, 0.6085, 0.143], ["H", "2i", 0.096, 0.9595, 0.1391], ["H", "2i", 0.1331, 0.3281, 0.0088], ["H", "2i", 0.1621, 0.1607, 0.7113], ["H", "2i", 0.214, 0.7918, 0.4603], ["H", "2i", 0.2286, 0.9462, 0.2477], ["H", "2i", 0.3069, 0.4766, 0.0487], ["H", "2i", 0.3233, 0.1816, 0.5279], ["H", "2i", 0.3478, 0.491, 0.4043], ["H", "2i", 0.3584, 0.9726, 0.1191], ["H", "2i", 0.3837, 0.256, 0.0075], ["Mn", "2i", 0.2403, 0.6775, 0.7547], ["C", "2i", 0.0023, 0.7917, 0.6727], ["C", "2i", 0.0233, 0.4996, 0.2116], ["C", "2i", 0.0931, 0.3039, 0.2268], ["C", "2i", 0.0837, 0.4658, 0.6901], ["C", "2i", 0.0999, 0.6467, 0.6182], ["C", "2i", 0.1694, 0.2969, 0.6569], ["C", "2i", 0.1998, 0.6554, 0.5144], ["C", "2i", 0.2253, 0.014, 0.1667], ["C", "2i", 0.2626, 0.3273, 0.0498], ["C", "2i", 0.2441, 0.7852, 0.8668], ["C", "2i", 0.2591, 0.3095, 0.5551], ["C", "2i", 0.2738, 0.4878, 0.484], ["C", "2i", 0.4134, 0.4987, 0.7933], ["C", "2i", 0.4283, 0.8377, 0.6809], ["O", "2i", 0.2498, 0.8553, 0.9406], ["O", "2i", 0.4492, 0.0573, 0.3674], ["O", "2i", 0.4744, 0.6211, 0.1849]], "relaxed_in": "r²SCAN+rVV10", "starting_structure": "a measured one from the Crystallography Open Database"}, "ground_state": {"method": "r²SCAN+rVV10", "program": "dft", "energy_above_hull_meV_per_atom": 242, "magnetic_order": "none"}, "notes_on_the_results": {"notes": ["Without the coupling, neither edge is a threefold level that lies clear of the other bands, so no split-off energy is given.", "The remaining notes are on the crystal's structure and ground state.", "Its volume ends 5% smaller than in the measured structure from which it began. The calculation leaves out thermal and zero-point expansion."]}, "run_times": {"this_property": ["r²SCAN single point, 2 runs (62 atoms): 4 s (18 k-points) and 47 s (80 k-points) on 16 vCPUs.", "r²SCAN single point with band energies, 3 runs (62 atoms, 18 k-points): from 6 s (bands at 15 k-points) to 68 s (bands at 95 k-points) on 16 vCPUs, summing to 1.9 min.", "r²SCAN+SOC single point with band energies (62 atoms, 18 k-points, with a search for the band edges over many further k-points): 50 s on 16 vCPUs (Intel Xeon).", "Together these used 57 vCPU-minutes."]}}